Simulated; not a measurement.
{"formula": "FePtSbO6", "space_group": "P-31c", "property": "orbital make-up of the electronic states", "method": {"name": "r²SCAN+U (U = 2.5 eV on Fe), with Löwdin's projections of the states", "program": "our DFT code", "known_error": "In our tests on eleven compounds of Cr to Ni, VASP's U, which acts on other orbitals than our DFT code's, gave the d states 1 to 9 points more of the valence edge, in one made the lowest empty state another band's, and moved the d states' centre up by up to 0.4 eV and the anion's p down by up to 0.6 in the five where those were compared, while another choice of orbitals often changes a share by 10 to 60% of itself."}, "notes": ["Our DFT code projects the states on free atoms' orbitals, made orthogonal by Löwdin's method, and our own script averages over energy, so counts and shares are approximate.", "A shell's centre is the mean energy of the middle 80% of its filled states, over all its element's atoms, and its marks are the means around their 10% and 90% points. Its count includes its share of the bonds, so a formally empty shell has one too.", "What a shell has below the lowest energy that is counted, as in the 2s bands of N, O and F, is left out, so its count can be short.", "Energies are from the valence-band top, and states are counted down to −12 eV, or −17 for Sb 5s. A shell may have gaps between its marks, so its centre is a mean and needn't be a level. Weight in a distant band can pull a mark far out, and the centre too.", "The U lowers the filled states of the shell that it acts on and raises the empty ones, so these figures depend on its size.", "The shares of the highest filled and the lowest empty state are means over any states that are degenerate with them. Those within 0.3 eV can differ, since a flatter band nearby can outweigh that state.", "The rest of the states lies in shells that aren't named, such as most elements' outer s, or in no orbital, as between the atoms. Most metals' empty p shells aren't projected on, so their neighbours' counts and shares take in part of that weight.", "These states are calculated without spin–orbit coupling, which would split Pt 5d and Sb 5p.", "The remaining notes are on the crystal's structure and ground state.", "In our tests on oxides, the gap in r²SCAN with a U missed measured ones by 0.5 eV on average, and was about as often too wide as too narrow.", "r²SCAN+U can choose the wrong magnetic order, or give one to a crystal that really has none."], "structure": {"cell": {"a": 5.134, "c": 8.672}, "sites": [["Fe", "2b", 0, 0, 0], ["Pt", "2c", "1/3", "2/3", 0.25], ["Sb", "2d", "2/3", "1/3", 0.25], ["O", "12i", 0.0025, 0.3404, 0.6277]], "relaxed_in": "r²SCAN+U (U = 2.5 eV on Fe)", "starting_structure": "a calculated one from the Alexandria database"}, "values": {"filled_shells": {"Fe 3d": {"electrons_per_atom": 5.6, "centre_eV": -6.62, "lower_mark_eV": -7.9, "upper_mark_eV": -2.7}, "Pt 5d": {"electrons_per_atom": 7.6, "centre_eV": -3.84, "lower_mark_eV": -7.0, "upper_mark_eV": -0.5}, "Sb 5s": {"electrons_per_atom": 0.7, "centre_eV": -8.56, "lower_mark_eV": -9.4, "upper_mark_eV": -3.6}, "Sb 5p": {"electrons_per_atom": 1.0, "centre_eV": -5.68, "lower_mark_eV": -7.5, "upper_mark_eV": -2.7}, "O 2p": {"electrons_per_atom": 5.0, "centre_eV": -3.65, "lower_mark_eV": -7.0, "upper_mark_eV": -1.0}}, "shares_within_0.3_eV_of_the_valence_band_top_percent": {"O 2p": 65, "Pt 5d": 30, "Fe 3d": 3, "the rest": 1}, "shares_within_0.3_eV_of_the_conduction_band_bottom_percent": {"Fe 3d": 83, "O 2p": 10, "Pt 5d": 5, "the rest": 2}, "shares_of_the_highest_filled_state_percent": {"O 2p": 68, "Pt 5d": 29, "Fe 3d": 1, "the rest": 1}, "shares_of_the_lowest_empty_state_percent": {"Fe 3d": 75, "O 2p": 10, "Pt 5d": 10, "Sb 5s": 1, "the rest": 3}}, "ground_state": {"method": "r²SCAN+U", "program": "our DFT code", "energy_above_hull_meV_per_atom": 64, "magnetic_order": "antiferromagnetic"}, "run_times": {"this_property": ["Our DFT code, r²SCAN+U single point with density of states (18 atoms, 108 k-points, 1,183-point k-mesh for the density of states, spin-polarised): 46 s on 16 vCPUs (AMD EPYC)."]}}